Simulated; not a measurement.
{"property": "capture of carriers at a defect's level", "host": "α-quartz SiO₂", "formula": "SiO2", "space_group": "P3_221", "defect": "P on a site of Si next to Sn on a site of Si", "symbol": "P_Si–Sn_Si", "level": "(0/-1)", "method": "Every value is calculated by DFT, and not measured, in our plane-wave PAW DFT code. Each is under its method's name: the screened hybrid HSE06; DD-r²SCAN, which is r²SCAN with a share of 1/ε∞ = 0.417 of unscreened exact exchange; the middle-range hybrid HISS; or plain r²SCAN, whose gap is too narrow. The cell has 144 sites, on r²SCAN's lattice, with one mean-value k-point and smooth cutoffs centred on 510 eV (HSE06 and HISS) and 540 eV (DD-r²SCAN and r²SCAN). Each charge's start came from a search of many sites, shapes and spins in r²SCAN and HSE06, on an earlier build. HSE06 relaxed those starts. To find two states that a downhill path joins, one charge's structure is then given the other charge and relaxed. Each method relaxed both states at those spins, and followed each along the line through the minima, with closed shells kept unpolarised. Lower electronic states were searched for at both minima's structures, and not at the other points. The points take a looser SCF tolerance than the default, which moved a test's energy by under 0.2 meV. Where the carrier leaves its orbital on the defect, the difference of the two curves is extended as a straight line. Levels have Kumagai and Oba's correction (Phys. Rev. B 89, 195205), and count from that method's own band edges. The ions beyond the cell are added, as a second vibration that a point charge displaces, to the relaxation energies, Huang–Rhys factors, light, barriers and cross-sections. Cross-sections follow Alkauskas, Yan and Van de Walle (Phys. Rev. B 90, 075202), on each method's anharmonic curves. All take HSE06's electron–phonon coupling with the bands within 26 meV of the edge, uncorrected for the cell's charge, and a point charge's Sommerfeld factor at HSE06's harmonic mean mass. That analysis is by our own code. There is no spin–orbit coupling, dispersion term, vibrational entropy or narrowing of the gap by vibrations.", "lab_check": {"result": "This kind missed most of the marks that were set before it was compared with measurements. Only its levels passed. The figures are HSE06's, mostly for Si, Ge and GaN, and no gate oxide or silicon nitride was checked.", "levels": "Passed in HSE06 and DD-r²SCAN, and missed in the other two. 55 of 57 were found, and missed by 0.13 eV on average (10% of the gap), and by up to 0.67. DD-r²SCAN's missed by 0.13, HISS's by 0.18 and r²SCAN's by 0.28. Differences within a host missed by 0.14 eV, which is 90% of their mean size, though those over 0.2 eV had the right sign in 93% of pairs. The only three in oxides (Ga₂O₃ and ZnO) were all about 0.4 eV too shallow (34 to 71% of their depth). HSE06's gaps of GaN and AlN are 8% too narrow, and the other hybrids' 5 to 16% too wide. Oxides' gaps may be further off.", "relaxation_energies": "Missed. 20 were too large by 0.17 eV on average (53% of the measured mean), as an offset and not a factor, and the other hybrids' were larger still. In GaN about 0.07 eV of that comes from how the measured ones are defined. Changes within a host were good to 28%, and those over 0.1 eV had the right sign in 96% of pairs. Ten phonon energies were 37% too low, largely as they leave out the ions beyond the cell.", "light": "Missed. All 16 energies were too low, by 0.45 eV on average (17%; DD-r²SCAN's missed by 12% and HISS's by 11%) and by up to 1.3 in ZnO, though changes over 0.2 eV within a host all had the right sign. Ten widths in GaN were within 11% on average, but their order was unreliable.", "cross_sections": "Missed badly. 30 of 44 got a value. The 16 that release under three times their relaxation energy were off by a median factor of 10, and by up to 10⁵. The other 14 were off by a median factor of about 6,000, and by up to 10¹⁰ or more, nearly all too low, as were all 7 at attractive centres.", "barriers": "Missed. The cross-sections' own had a value for only 11, which missed by 0.02 eV on average, or as much as their size. Of the 16 classical barriers on the curves, 8 were under 0.1 eV, and the rest were 0.12 to 2.3 eV. So a high barrier or a small cross-section here doesn't show that the real capture is slow."}, "known_error": "A random sample, of 69 levels of 25 defects, was repeated in HSE06 in a cell about twice as large, at one k-point. In gaps over 2 eV the levels moved by 0.3% of the gap on average, the relaxation energies by 1.5% of their mean and the barriers by 5% of theirs. In narrower gaps those were 1.3%, 7% and 27%, the last mostly in a few cases. Cross-sections typically moved under twofold, but at worst by over 10⁵ (in Ge). By the later, fuller set of those repeats, about one in nine distances between the minima, and one in seven Huang–Rhys factors, moved by 10% or more. Searching 26 crossings in all coordinates changed their barriers by about 20% of their mean, and lowered 5 by over 0.1 eV. In a small cell, VASP's HSE06 repeated 172 sums of the two relaxation energies to 0.3% of their mean in the wider gaps, and to 0.5% in the narrower. In one more it ended in another electronic state, and was 55% higher. A barrier that rests on an extended curve is rough. Searching 61 defects again, with three times the random moves, found a lower state at 7 of their 183 stable charges (4%).", "definitions": "Q is the mass-weighted distance along the straight line from the higher charge's minimum (x = 0) to the lower's (x = 1). A charge's relaxation energy is its energy at the other's structure above its own minimum. Its phonon energy is from the cell's curvature along Q about that minimum, and its Huang–Rhys factor counts the phonons in its relaxation. A barrier on the curves is the least classical energy at which the two states meet, with the carrier at its band's edge. Tunnelling or a crossing off the line can make a real activation energy far lower, and a repulsive centre's field adds to it. Marcus's is (released − λ)²/4λ, for the mean relaxation energy λ, where the two are within twofold. A capture is inverted if it releases more than the final charge's relaxation energy. Light's energies are vertical ones, between the level and that band's edge. They're given where they lie in the gap and both charges keep the carrier on the defect, and don't show that it glows. A width is at half height, for a Gaussian. It takes one vibration along the line for all those in the cell, and so is narrower than they would give wherever soft and stiff ones both take part. A cross-section is for direct capture by many phonons alone, into one final structure, and is the coefficient over √(3kT/m), with the density-of-states mass. It leaves out capture through excited or hydrogen-like states, other vibrations, Auger capture and light, so a real one can be far larger. The carrier is taken to be in its band, though many oxides trap holes by themselves. A host's atom between the sites, with an empty site beside it, has sometimes just swung aside by about 1 Å, with its bonds whole. A small v is a vacancy.", "notes_with_values_in_HSE06_unless_they_name_another_method": ["Some of these results are doubtful; see the notes after them."], "band_gap_eV": {"HSE06": 7.82, "DD-r²SCAN": 10.58, "HISS": 8.97, "r²SCAN": 6.61}, "level_above_valence_band_eV": {"HSE06": 5.28, "DD-r²SCAN": 7.13, "HISS": 6.06, "r²SCAN": 4.39}, "distance_between_the_minima_u½Å": {"HSE06": 4.71, "DD-r²SCAN": 4.57, "HISS": 4.68, "r²SCAN": 4.72}, "longest_move_of_an_atom_Å": {"HSE06": 0.55, "DD-r²SCAN": 0.53, "HISS": 0.54, "r²SCAN": 0.55}, "part_of_each_relaxation_energy_from_ions_beyond_the_cell_eV": 0.33, "states": [{"charge": 0, "net_spin_μB": 1, "structure_in_HSE06": "One Sn lies 0.31 Å from a 4-fold site of Si, with 4 O at 1.96 to 2.17 Å. One P lies 0.32 Å from a 4-fold site of Si, with 4 O at 1.49 to 1.54 Å. Those two atoms are 3.19 Å apart.", "relaxation_energy_eV": {"HSE06": 1.52, "DD-r²SCAN": 1.63, "HISS": 1.63, "r²SCAN": 1.45}, "phonon_energy_meV": {"HSE06": 22, "DD-r²SCAN": 24, "HISS": 23, "r²SCAN": 21}, "Huang_Rhys_factor": {"HSE06": 57.0, "DD-r²SCAN": 57.0, "HISS": 58.0, "r²SCAN": 57.0}}, {"charge": -1, "net_spin_μB": 0, "structure_in_HSE06": "One O lies between the sites, with 1 P at 1.46 Å, 6 O at 2.40 to 3.10 Å, 1 Sn at 2.48 Å and 1 Si at 3.08 Å. One O lies between the sites, with 1 P at 1.55 Å and 1 Si at 1.64 Å. One Sn lies 0.54 Å from a 4-fold site of Si, with 4 O at 2.05 to 2.48 Å. One P lies 0.49 Å from a 4-fold site of Si, with 4 O at 1.46 to 1.56 Å. A 2-fold site of O is empty, 1.45 Å from the O, 3.41 Å from the O and 1.23 Å from the Sn. A 2-fold site of O is empty, 1.45 Å from the O, 1.00 Å from the O and 3.78 Å from the Sn. The two empty sites are 2.64 Å apart.", "relaxation_energy_eV": {"HSE06": 1.57, "DD-r²SCAN": 1.69, "HISS": 1.7, "r²SCAN": 1.48}, "phonon_energy_meV": {"HSE06": 23, "DD-r²SCAN": 24, "HISS": 23, "r²SCAN": 22}, "Huang_Rhys_factor": {"HSE06": 57.0, "DD-r²SCAN": 60.0, "HISS": 61.0, "r²SCAN": 54.0}}], "electron_capture": {"reaction": "P_Si–Sn_Si(0) + e⁻ → P_Si–Sn_Si(-1)", "centre": "neutral", "energy_released_eV": {"HSE06": 2.55, "DD-r²SCAN": 3.45, "HISS": 2.91, "r²SCAN": 2.22}, "Marcus's_barrier_eV": {"HSE06": 0.16, "DD-r²SCAN": 0.48, "HISS": 0.23, "r²SCAN": 0.1}, "emitted_light_eV": {"HSE06": 0.97, "DD-r²SCAN": 1.76, "HISS": 1.21, "r²SCAN": 0.73}, "its_width_at_0_K_eV": {"HSE06": 0.6, "DD-r²SCAN": 0.63, "HISS": 0.62, "r²SCAN": 0.58}, "absorbed_light_that_frees_the_carrier_eV": {"HSE06": 4.07, "DD-r²SCAN": 5.08, "HISS": 4.54, "r²SCAN": 3.66}, "direct_multiphonon_cross_section_at_300_K_cm²": {"HSE06": 8.2e-16, "DD-r²SCAN": 6.3e-19, "HISS": 1.6e-16, "r²SCAN": 4.2e-15}, "its_range_among_the_hybrids_in_decades": 3.1, "in_HSE06": {"coupling_eV_per_u½Å": 0.042, "coupling_taken_at": "P_Si–Sn_Si(-1)", "Sommerfeld_factor_at_300_K": 1.0, "coefficient_at_300_K_cm³_per_s": 1.4e-08, "cross_section_cm²": {"150 K": 5e-16, "450 K": 1.4e-15}, "its_activation_energy_near_300_K_eV": 0.03}}, "hole_capture": {"reaction": "P_Si–Sn_Si(-1) + h⁺ → P_Si–Sn_Si(0)", "centre": "attractive", "energy_released_eV": {"HSE06": 5.28, "DD-r²SCAN": 7.13, "HISS": 6.06, "r²SCAN": 4.39}, "barrier_on_the_curves_eV": {"HSE06": "over 2.5", "DD-r²SCAN": "over 2.5", "HISS": "over 2.5"}, "Marcus's_barrier_eV": {"HSE06": 2.25, "DD-r²SCAN": "over 2.5", "HISS": "over 2.5", "r²SCAN": 1.46}, "emitted_light_eV": {"HSE06": 3.76, "DD-r²SCAN": 5.5, "HISS": 4.44, "r²SCAN": 2.94}, "its_width_at_0_K_eV": {"HSE06": 0.59, "DD-r²SCAN": 0.61, "HISS": 0.6, "r²SCAN": 0.58}, "absorbed_light_that_frees_the_carrier_eV": {"HSE06": 6.85, "DD-r²SCAN": 8.82, "HISS": 7.76, "r²SCAN": 5.87}, "doubts_on_the_cross_section": "In HSE06 the capture releases over three times its relaxation energy, where one vibration gives far too little, and other routes usually take over. An attractive centre often captures much faster through its hydrogen-like states.", "direct_multiphonon_cross_section_at_300_K_cm²": {"HSE06": "under 1e-24", "DD-r²SCAN": "under 1e-24", "HISS": "under 1e-24", "r²SCAN": "under 1e-24"}, "in_HSE06": {"coupling_eV_per_u½Å": 0.0088, "coupling_taken_at": "P_Si–Sn_Si(0)", "Sommerfeld_factor_at_300_K": 63.0}}, "agreement_between_methods": {"the_level_lies": {"in the gap's upper half": "HSE06, DD-r²SCAN, HISS and r²SCAN"}, "the_lower_barrier_on_the_curves_is": {"the electron's": "HSE06, DD-r²SCAN, HISS and r²SCAN"}, "the_electron's_capture_is": {"inverted": "HSE06, DD-r²SCAN, HISS and r²SCAN"}, "the_hole's_capture_is": {"inverted": "HSE06, DD-r²SCAN, HISS and r²SCAN"}, "range_of_λ_among_the_hybrids_as_percent_of_its_mean": 7}, "atoms_in_HSE06": {"orbital_that_takes_the_carrier": "By Löwdin's projections at x = 0.4 and one k-point, which can make like atoms differ, it has 57% on Sn1 (mostly s), 16% on O7 (mostly p) and 10% on O1 (mostly p), and 1% on the half of the atoms that is furthest from the defect.", "bonds_and_near_distances_that_change_most_Å_from_0_to_-1": ["O1–Sn1 2.173 → 2.482", "O7–Sn1 2.021 → 2.128", "O6–Sn1 1.970 → 2.062", "O5–Sn1 1.962 → 2.047", "O1–P1 1.487 → 1.464", "Si1–O7 1.595 → 1.574"], "columns": "atom | place at x = 0, in Å from the defect's middle | move to x = 1, in Å | moments at x = 0 and 1, in μB | Bader charges likewise", "nearest_atoms": ["Sn1 | 0.64 -0.98 1.09 | -0.10 0.20 0.03 | 0.48 0.00 | 2.04 1.50", "P1 | -0.64 0.98 -1.09 | 0.11 0.00 -0.15 | 0.02 0.00 | 3.92 3.90", "O1 | 0.61 0.65 -0.36 | 0.24 0.07 -0.49 | 0.12 0.00 | -1.51 -1.55", "O2 | -0.23 1.67 -2.40 | -0.22 0.13 -0.16 | 0.01 0.00 | -1.64 -1.65", "O3 | -1.50 -0.23 -1.49 | 0.06 0.00 -0.08 | 0.00 0.00 | -1.64 -1.64", "O4 | -1.59 1.89 -0.28 | 0.15 -0.09 0.01 | 0.00 0.00 | -1.64 -1.65", "O5 | 2.54 -0.82 1.56 | 0.01 0.00 -0.06 | 0.05 0.00 | -1.51 -1.55", "O6 | 0.76 -2.35 -0.33 | -0.04 0.03 0.08 | 0.03 0.00 | -1.53 -1.56", "O7 | -0.28 -2.10 2.49 | 0.06 -0.04 0.06 | 0.17 0.00 | -1.48 -1.57", "Si1 | -1.73 -1.59 2.91 | 0.08 -0.05 0.04 | 0.02 0.00 | 3.33 3.32"]}, "curves_in_HSE06": {"columns": "x | Q in u½Å | the cell's energy in eV above its own minimum, of P_Si–Sn_Si(0) | of P_Si–Sn_Si(-1). Brackets mark a point that the curve leaves out, as one charge's electrons are changing their state there or before it, and a dash one that wasn't obtained.", "points": ["-1.54 | -7.24 | 2.561 | (5.355)", "-1.08 | -5.07 | 1.364 | 4.098", "-0.69 | -3.24 | 0.589 | 3.046", "-0.33 | -1.57 | 0.142 | 2.077", "0.00 | 0.00 | 0.000 | 1.239", "0.20 | 0.94 | 0.050 | 0.814", "0.40 | 1.89 | 0.198 | 0.468", "0.60 | 2.83 | 0.440 | 0.212", "0.80 | 3.77 | 0.771 | 0.054", "1.00 | 4.71 | 1.189 | 0.000", "1.32 | 6.24 | 2.047 | 0.149", "1.64 | 7.75 | 3.132 | 0.614", "1.96 | 9.24 | 4.452 | 1.413", "2.29 | 10.77 | 6.076 | 2.610"]}, "host_crystal": {"primitive_cell_Å": ["4.9192 0.0000 0.0000", "-2.4596 4.2602 0.0000", "0.0000 0.0000 5.4160"], "supercell_matrix": [[-2, 1, 0], [-2, -3, 0], [2, 1, 2]], "nearest_image_Å": 13, "means_over_directions_in_r²SCAN": {"optical_permittivity": 2.4, "static_permittivity": 4.5, "mean_longitudinal_optical_phonon_meV": 124}, "masses_of_one_band_and_valley_in_HSE06": {"electron": {"density_of_states": 0.49, "harmonic_mean": 0.49}, "hole": {"density_of_states": 4.2, "harmonic_mean": 3.0}}}, "notes_on_the_results": {"notes_with_values_in_HSE06_unless_they_name_another_method": ["This P_Si–Sn_Si(-1) lies 0.09 eV above the lowest that was found at that charge, and so is metastable. The level between the two charges' lowest states is at 5.19 eV from the valence band's edge.", "A level that involves a strongly relaxed state can depend on the cell. "]}, "run_times": ["HSE06 relaxation and search for lower electronic states in our DFT code, 4 runs (144 atoms): 18 to 31 s each on one H100.", "HSE06 in our DFT code: both charges' relaxations, the points of both curves, and the searches for lower electronic states (144 atoms): 146 s on one H100.", "HSE06 relaxation of the perfect supercell, and band edges in the primitive cell, in our DFT code (144 atoms): 15 s on one H200.", "HSE06 electron–phonon couplings with the band edges in our DFT code (144 atoms): 112 s on one H100.", "DD-r²SCAN in our DFT code: both charges' relaxations, the points of both curves, and the searches for lower electronic states (144 atoms): 196 s on one H100.", "DD-r²SCAN relaxation of the perfect supercell, and band edges in the primitive cell, in our DFT code (144 atoms): 14 s on one H200.", "HISS in our DFT code: both charges' relaxations, the points of both curves, and the searches for lower electronic states (144 atoms): 181 s on one H100.", "HISS relaxation of the perfect supercell, and band edges in the primitive cell, in our DFT code (144 atoms): 24 s on one H200.", "r²SCAN in our DFT code: both charges' relaxations, the points of both curves, and the searches for lower electronic states (144 atoms): 531 s on 32 vCPUs (AMD EPYC 9755).", "r²SCAN relaxation of the perfect supercell, and band edges in the primitive cell, in our DFT code (144 atoms): 10 s on 32 vCPUs (AMD EPYC)."]}